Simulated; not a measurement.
{"formula": "ZnCrP2O7", "space_group": "P-1", "property": "effective masses", "method": {"name": "r²SCAN+U without spin–orbit coupling or phonons, as the bare bands' conductivity masses, averaged over each edge's carriers at 300 K", "program": "The DFT code and BoltzTraP2 26.3.1"}, "notes": ["A carrier's mass is the harmonic mean over directions.", "The distance to the next band is the least at one k-point, among the states within 0.1 eV of the edge.", "The moments are held in their order, which a real crystal may have lost at 300 K. Another order, even of nearly the same energy, can halve or double a heavy mass.", "Values are capped at 50 mₑ. A heavier mass is only rough, and the interpolation's noise can make it far too light.", "These masses can depend strongly on the U, and with the same U two codes differed by a quarter in one of our tests. Real carriers in such a crystal may hop as small polarons, which are left out.", "Coordinates of k are in the reciprocal axes of the conventional cell.", "The remaining notes are on the crystal's structure and ground state.", "In our tests on oxides, the gap in r²SCAN with a U missed measured ones by 0.5 eV on average, and was about as often too wide as too narrow.", "r²SCAN+U can choose the wrong magnetic order, or give one to a crystal that really has none."], "caution": "Some of these results are doubtful; see the notes after them.", "values": {"electron_mass_mₑ": 0.54, "electron_masses_by_direction_mₑ": {"at 3° from the normal to the bc plane": 0.5, "at 20° from b": 0.51, "at 11° from [01−1]": 0.62}, "electron_density_of_states_mass_mₑ": 0.53, "effective_density_of_conduction_states_at_300_K_per_cm3": 9.7e+18, "conduction_bottom_at": "Γ", "distance_to_the_next_conduction_band_of_its_spin_eV": 0.33, "hole_mass_mₑ": 36, "hole_masses_by_direction_mₑ": {"at 5° from [01−1]": 18, "at 11° from a": 38, "at 16° from [011]": "over 50"}, "hole_density_of_states_mass_mₑ": 18, "effective_density_of_valence_states_at_300_K_per_cm3": 1.9e+21, "valence_top_at": "zone-boundary point k = (0.5, 0.5, 0)", "distance_to_the_next_valence_band_of_its_spin_eV": 0.55}, "structure": {"cell": {"a": 6.24, "b": 6.359, "c": 7.136, "alpha": 69.93, "beta": 75.1, "gamma": 81.16}, "sites": [["Zn", "2i", 0.0681, 0.212, 0.3058], ["Cr", "2i", 0.3265, 0.407, 0.7256], ["P", "2i", 0.1656, 0.7106, 0.2649], ["P", "2i", 0.3921, 0.8626, 0.8202], ["O", "2i", 0.0054, 0.5619, 0.2468], ["O", "2i", 0.048, 0.87, 0.3847], ["O", "2i", 0.2528, 0.718, 0.7684], ["O", "2i", 0.257, 0.8761, 0.0446], ["O", "2i", 0.3494, 0.562, 0.3565], ["O", "2i", 0.385, 0.1032, 0.6879], ["O", "2i", 0.3789, 0.2458, 0.1533]], "relaxed_in": "r²SCAN+U (U = 1 eV on Cr)", "starting_structure": "a calculated one from the Materials Project"}, "ground_state": {"method": "r²SCAN+U", "program": "dft", "energy_above_hull_meV_per_atom": 40, "magnetic_order": "antiferromagnetic"}, "notes_on_the_results": {"notes": ["Holes, whose edge lies at the zone-boundary point k = (0.5, 0.5, 0): 18.4 mₑ at 5° from [01−1], 37.6 at 11° from a and 400 at 16° from [011], with a harmonic mean of 35.9. Their density-of-states mass, with all bands and valleys, is 18.0 mₑ. At the edge's own wavevector, the next band of its spin lies 0.69 eV lower. Among the states within 0.1 eV of the edge, that vertical distance falls to about 0.55 eV.", "The remaining notes are on the crystal's structure and ground state.", "Another structure of this formula, one from the Materials Project in space group P-1 too but with its atoms arranged differently, lies 12 meV per atom below the crystal."], "on_the_method": {"known_error": "We have no test on magnets or on bands as narrow as its holes', whose masses depend strongly on the functional and the U, and whose real carriers often hop as small polarons."}}, "run_times": {"this_property": ["r²SCAN+U single point with band energies, 5 runs (22 atoms, 168 k-points, spin-polarised): from 66 s (bands at 150 k-points) to 1.8 min (bands at 320 k-points) on 16 vCPUs, summing to 6.8 min.", "BoltzTraP2, band interpolation and Boltzmann transport (22 atoms, 6 bands, 419 irreducible k-points): 10 s on 4 vCPUs (AMD EPYC).", "Together these used 1.8 vCPU-hours."]}}